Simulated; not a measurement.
{"formula": "YbGa6", "space_group": "P4/nbm", "property": "orbital make-up of the electronic states", "method": {"name": "r²SCAN, with Löwdin's projections of the states", "program": "our DFT code", "known_error": "In our tests on 61 crystals, our DFT code and VASP agreed within 0.05 eV on a centre and 1 point on a share nine times in ten, but another choice of orbitals often changes a share by 10 to 60% of itself, and typically moves a centre by 0.1 eV, or by 0.3 for an early metal's d and 0.7 for a metal's p."}, "notes": ["Our DFT code projects the states on free atoms' orbitals, made orthogonal by Löwdin's method, and our own script averages over energy, so counts and shares are approximate.", "A shell's centre is the mean energy of the middle 80% of its filled states, over all its element's atoms, and its marks are the means around their 10% and 90% points. Its count includes its share of the bonds, so a formally empty shell has one too.", "Energies are from the Fermi level, and states are counted down to −12 eV, or −17 for Yb 5d, Ga 4s and Ga 4p. A shell may have gaps between its marks, so its centre is a mean and needn't be a level. Weight in a distant band can pull a mark far out, and the centre too.", "Densities of states are of both spins, and are converged to about 5%, except beside narrow peaks and in dips. Those at the Fermi level are averaged over about 0.1 eV, so beside a steep edge they take in its tail.", "The rest of the states lies in shells that aren't named, such as most elements' outer s, or in no orbital, as between the atoms. Most metals' empty p shells aren't projected on, so their neighbours' counts and shares take in part of that weight.", "The d shell of Yb is wide enough to take in part of the neighbours' states, so its weight in the filled states and at the Fermi level can be too high.", "These states are calculated without spin–orbit coupling, which would split Yb 4f.", "The remaining notes are on the crystal's structure and ground state.", "r²SCAN binds trivalent Yb too weakly, by about 0.6 eV for each Yb atom beyond its usual error, and divalent YbCl₂ by 0.4, in our tests against measurement. It also puts Yb's filled 4f levels too high, which narrows the gap of a compound of divalent Yb or closes it."], "caution": "The crystal's structure or ground state is in some doubt; see the notes after the results.", "structure": {"origin_choice": 2, "cell": {"a": 5.947, "c": 7.63}, "sites": [["Yb", "2c", 0.75, 0.25, 0], ["Ga", "4g", 0.25, 0.25, 0.1579], ["Ga", "8m", 0.0271, 0.9729, 0.342]], "relaxed_in": "r²SCAN", "starting_structure": "a calculated one from the Materials Project"}, "values": {"filled_shells": {"Yb 5d": {"electrons_per_atom": 1.8, "centre_eV": -3.85, "lower_mark_eV": -9.2, "upper_mark_eV": -0.4}, "Yb 4f": {"electrons_per_atom": 13.8, "centre_eV": -0.37, "lower_mark_eV": -0.4, "upper_mark_eV": -0.3}, "Ga 4s": {"electrons_per_atom": 1.0, "centre_eV": -6.69, "lower_mark_eV": -10.3, "upper_mark_eV": -2.3}, "Ga 4p": {"electrons_per_atom": 2.0, "centre_eV": -3.73, "lower_mark_eV": -8.7, "upper_mark_eV": -0.9}}, "states_at_the_fermi_level_per_eV_per_atom": 0.32, "mean_states_per_eV_per_atom_in_ranges_from_the_fermi_level": {"−1.5 to 0 eV": 1.61, "−0.3 to 0 eV": 0.78, "0 to 0.3 eV": 0.29, "0 to 1.5 eV": 0.29}, "shares_at_the_fermi_level_percent": {"Ga 4p": 43, "Yb 4f": 26, "Yb 5d": 21, "Ga 4s": 8, "the rest": 2}, "states_at_the_fermi_level_per_eV_per_atom_of_its_element": {"Yb 5d": 0.48, "Yb 4f": 0.58, "Ga 4s": 0.028, "Ga 4p": 0.16}}, "ground_state": {"method": "r²SCAN", "program": "our DFT code", "energy_above_hull_meV_per_atom": 6, "magnetic_order": "none"}, "notes_on_the_results": {"notes": ["Within 1.5 eV of the Fermi level the density of states, per eV and atom and averaged over about 0.1 eV, is highest (9.11) at −0.35 eV. It stays above half of that from −0.47 to −0.28 eV. Within 1.5 eV of the Fermi level it is lowest (0.16) at +0.50 eV.", "The remaining notes are on the crystal's structure and ground state.", "The crystal lies 6 meV per atom above another structure of this formula, one built by analogy in space group P2/c.", "Spin–orbit coupling takes the ground state's density of states at the Fermi level from 0.32 to 0.55 per eV per atom. So large a change may come from a sharp peak, and is then unreliable."]}, "run_times": {"this_property": ["Our DFT code, r²SCAN single point with density of states (14 atoms, 180 k-points, 1,089-point k-mesh for the density of states): 29 s on 16 vCPUs (AMD EPYC)."]}}